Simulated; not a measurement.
{"formula": "ZrC", "space_group": "Fm-3m", "property": "each d shell's own U and V, and the gap and moments with them", "method": {"name": "linear response for U and V, starting from the crystal as relaxed in r²SCAN", "program": "dft", "settings": {"element": "Zr"}, "run_in": "PBEsol+U+V", "as_run": ["The DFT code calculated U and V by linear response in PBEsol, without spin and with no atom moved, and repeated that until they were self-consistent."], "by_quantity": ["band gap: PBEsol with its own U and V"], "in_general": "U, the repulsion within a d shell, and V, that with the ligands' p shells, come from their occupations' response to shifted levels, self-consistently in PBEsol, on the ground state's structure and magnetic order. A U belongs to its functional and orbitals, here the 2+ ions'. Gaps missed measured ones by 0.7 eV on average. A 3d oxide's valence top can be falsely O p, as in LiCoO₂. The DFT code calculates the states, their responses and each U and V. Our own scripts take means, gaps and orbitals' shares from its outputs, and the middle of any V that it gives only as a range.", "caveats": ["U and V are calculated, but the orbitals on which they act were chosen here partly for giving gaps nearer to some measured ones, perhaps including this crystal's."]}, "notes": ["The DFT code calculated U and V by linear response in PBEsol, without spin and with no atom moved, and repeated that until they were self-consistent."], "structure": {"cell": {"a": 4.711}, "sites": [["Zr", "4a", 0, 0, 0], ["C", "4b", 0.5, 0.5, 0.5]], "relaxed_in": "r²SCAN", "starting_structure": "a measured one from the Crystallography Open Database"}, "values": {"mean_U_by_linear_response_in_eV": 3.55, "mean_V_to_the_ligands_by_linear_response_in_eV": 0.79, "band_gap_by_PBEsol+U+V_in_eV": 0, "largest_moment_of_an_atom_by_PBEsol+U+V_in_μB": 0, "d_share_of_the_valence-band_top_by_PBEsol+U+V_in_%": null}, "notes_on_the_results": {"notes": ["U: Zr 3.55 eV. V: Zr–C 0.79 eV at 2.36 Å.", "Raising the d levels of one Zr atom drives electrons out of its shell at 0.446 per eV with the potential held, and at 0.192 once the other electrons have responded. U is roughly the difference of those two rates' reciprocals.", "Occupations of the natural d orbitals, out of 1: Zr, 2.41 electrons, 0.32 × 2, 0.19 × 3 of each spin.", "Band gap: U and V, the same U alone and plain PBEsol all give none.", "Within 0.3 eV of the Fermi level the states are 72% C p and 25% Zr d. Here d is counted on the 2+ ions' orbitals.", "The run has no spin, as the ground state has no moments, so its U can't open a Mott gap."]}, "run_times": {"this_calculation": ["PBEsol+U+V self-consistent Hubbard parameters by DFPT with ground states and bands (2 atoms, 432 k-points, 16-point q-mesh): 14 s on 4 vCPUs (Intel Xeon)."]}}